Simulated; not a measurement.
{"formula": "AuRhS2", "space_group": "R-3m", "property": "Bader charges", "method": {"name": "r²SCAN, with Bader's analysis of the density", "program": "our DFT code", "known_error": "In our tests on over 100 crystals, our DFT code's and VASP's mean charges of an element differed by 0.01 e in the median, and by about 0.3 e at most, in perchlorates, where our DFT code's match a calculation with all the electrons."}, "notes": ["A Bader charge is not an oxidation state: in a salt it's usually smaller, and in an alloy it also counts how the atoms share the space.", "Our own script averages the atoms' charges, and gives any maximum of the density on a bond between two like atoms of a non-metal or metalloid to those atoms.", "The values leave out spin–orbit coupling."], "structure": {"cell": {"a": 3.548, "c": 20.897}, "sites": [["Au", "3a", 0, 0, 0], ["Rh", "3b", 0, 0, 0.5], ["S", "6c", 0, 0, 0.1099]], "relaxed_in": "r²SCAN", "starting_structure": "a calculated one from the Open Quantum Materials Database"}, "values": {"mean_charges_e": {"Au": 0.16, "Rh": 0.64, "S": -0.4}, "mean_basin_volumes_Å3": {"Au": 25.9, "Rh": 13.9, "S": 18.1}}, "ground_state": {"method": "r²SCAN", "program": "our DFT code", "energy_above_hull_meV_per_atom": 0, "magnetic_order": "none"}, "notes_on_the_results": {"notes": ["The remaining notes are on the crystal's structure and ground state.", "The crystal's relaxation began in space group P2_1/m with 8 atoms in the primitive cell, and ended within 0.03 Å of the higher symmetry of space group R-3m.", "At its size, the gap in r²SCAN is typically 20 to 40% too narrow, by our tests, and can be under half the real one."]}, "run_times": {"this_property": ["Our DFT code, r²SCAN single point with Bader charges (4 atoms, 578 k-points): 5 s on 4 vCPUs (AMD EPYC)."]}}